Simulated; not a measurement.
{"formula": "YbVO4", "space_group": "I4_1/amd", "property": "a calculation that gave no result", "of": "the electronic and static permittivities, Born charges and optical vibrations at Γ", "method": {"name": "the dielectric response, starting from the crystal as relaxed in r²SCAN+D3", "program": "our DFT code", "in_general": "Perturbation theory gives the electronic permittivity and, except in most magnets, the Born charges. Where it can't take the ground state's functional, another stands in. Harmonic vibrations give the ions' part. Against measurements, r²SCAN's electronic permittivity was typically 5% off (HSE06's 2%), at worst 31% high or 66% low, and the top frequency 3%. Across 120 crystals, r²SCAN's static permittivity was typically 4% off below 20, and 21% above. Our DFT code gives the electrons' response and force constants. A repeat uses VASP. Our own scripts take slopes where runs give only forces or Berry phases, impose symmetry and sum rules, find the modes, and apply Gonze and Lee's formulas."}, "notes": ["Its times may leave out other runs that it had begun."], "structure": {"origin_choice": 2, "cell": {"a": 7.018, "c": 6.215}, "sites": [["Yb", "4a", 0, 0.75, 0.125], ["V", "4b", 0, 0.25, 0.375], ["O", "16h", 0, 0.0634, 0.1996]], "relaxed_in": "r²SCAN+D3", "starting_structure": "a calculated one from the Materials Project"}, "notes_on_the_results": {"notes": ["The electrons settled in another state."]}, "run_times": {"this_calculation": ["Our DFT code, r²SCAN+D3 finite-difference Γ-point phonons with their ground state, with its SCF unconverged (12 atoms, 180 k-points, spin-polarised): 4.5 min on 16 vCPUs (AMD EPYC).", "Our DFT code, r²SCAN+D3 single point with Berry-phase polarisation, 7 runs (12 atoms, 7×7×7 k-mesh, spin-polarised): 98 s to 12 min each on 16 vCPUs, summing to 44 min.", "Our DFT code, r²SCAN+D3 single point with Berry-phase polarisation, with its SCF unconverged (12 atoms, 7×7×7 k-mesh, spin-polarised): 3.4 min on 16 vCPUs (Intel Xeon).", "Together these used 14 vCPU-hours."]}}